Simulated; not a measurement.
{"property": "how strain changes a hop's barrier", "host": "polar Hf0.5Zr0.5O2 with its cations ordered", "formula": "HfZrO4", "defect": "an interstitial Pd", "symbol": "Pd_i", "method": "Plane-wave PAW DFT, in a supercell of 144 sites with one k-point away from Γ, Gaussian smearing of 0.01 eV and no symmetry, at 0 K and without vibrations, dispersion or spin–orbit coupling. The starts are the lowest form and the highest saddle of the lowest path for long-range travel that a search with elastic bands had found in r²SCAN, without strain and with an older build. r²SCAN relaxed the atoms to 0.005 eV/Å without strain, and to 0.01 at each strain of the series. The saddle, to twice those forces, came from a minimum-mode search that tested its curvature and order once but not its ends, and was mostly followed by relaxations across that mode and our own Newton steps along it. HSE06 and PBEsol each moved the atoms again, without strain. Each method has its own lattice and elastic constants, and its cutoff's middle is 570 eV in r²SCAN, 510 eV in HSE06 and 510 eV in PBEsol. Each relaxed cell was searched for lower electronic states. A strained one starts from the unstrained structure and magnetic order, so another form may come lower under strain. Dipoles come from the stress less the perfect supercell's, averaged over the defect's own symmetry. Charged formation energies have Kumagai and Oba's correction, with r²SCAN's static permittivity and its slope in the strain. Their dipoles take the band edge's own slope, in place of the program's estimated offset. A barrier is a plain difference of energies.", "known_error": "This kind missed its check against measurements. The main methods missed five measured migration volumes, all small, by 93% of their mean size on average. Only one was in a host with a gap, germanium, where r²SCAN has the right sign but over twice the size. No saddle's anisotropy was checked. A migration volume can depend on the supercell's size, mostly in oxides and Ge. In r²SCAN a larger supercell changed 13 of 77 migration volumes by over 10% and 0.5 Å³, with a median of 19% among those. Ten of them were among the 32 in oxides, and two among the five in Ge.", "definitions": "Strain and stress are positive in tension. The conventional cell's a lies along x and its b in the plane of x and y, and tensors are listed as xx, yy, zz, yz, xz and xy. The elastic dipole is minus the formation energy's slope in the strain, with the atoms' chemical potentials fixed. The relaxation volume is that energy's slope in the pressure, where 1 Å³ is 6.24 meV/GPa. It's the crystal's change of volume at a fixed number of sites. An atom's listed neighbours are only its nearest, and may leave out bonds that are over about a tenth longer. A charged defect's values depend on where its electrons go, and have the Fermi level tied to the valence band's top unless they name the conduction band. Where a strain splits either edge, dipoles and slopes take its mean. The barrier is the saddle's energy over the lowest form's, which needn't lie beside it, and leaves out the defect's formation. The migration dipole is the saddle's less the mean over the lowest form's orientations, and a positive migration volume means that pressure raises the barrier. Under biaxial strain the crystal is a film on the named plane with a free face, and under uniaxial stress a bar along the named direction with free sides, both by linear elasticity.", "notes": ["Another saddle on the path lay within 0.15 eV of this one, and could become the highest under strain.", "Another path's top lay within 0.15 eV of this saddle, and could come lower under strain.", "This charge needn't be the stable one at a given Fermi level.", "Without strain, one such path runs only along one line, or any equivalent one, and the search found none as low that spreads further."], "host_crystal": {"space_group": "Pc", "a_b_c_Å": {"r²SCAN": [5.265, 5.051, 5.078], "HSE06": [5.256, 5.046, 5.072], "PBEsol": [5.242, 5.034, 5.056]}, "β_in_r²SCAN_degrees": 90.2, "volume_per_atom_Å3": {"r²SCAN": 11.25, "HSE06": 11.21, "PBEsol": 11.12}, "bulk_modulus_GPa": {"r²SCAN": 214, "HSE06": 215, "PBEsol": 215}, "elastic_constants_in_r²SCAN_GPa": {"C11": 374, "C12": 143, "C13": 108, "C15": -1, "C22": 404, "C23": 130, "C25": 3, "C33": 395, "C35": 2, "C44": 92, "C46": -2, "C55": 89, "C66": 130}, "band_gap_eV": {"r²SCAN": 4.47, "HSE06": 5.63, "PBEsol": 3.93}, "gap_under_pressure_meV_per_GPa": {"r²SCAN": 13.0, "HSE06": 10.9, "PBEsol": 14.0}}, "lowest_form": {"charge": 2, "net_spin_μB": 0, "structure_in_r²SCAN": {"point_group_within_0.1_Å": "1", "in_words": "One Pd lies between the sites, with 4 O at 1.95 to 2.03 Å, 1 Zr at 2.56 Å, 1 Hf at 2.65 Å and 2 Zr at 2.76 to 2.78 Å. The host's other largest moves are Zr by 0.31 Å.", "nearest_atoms_Å": ["Pd 0.00 0.00 0.00", "O -1.08 1.31 0.95", "O 1.29 -0.97 -1.10", "O -0.50 1.21 -1.51", "O -0.08 -1.37 1.50", "Zr -2.54 0.15 -0.24", "Hf 0.87 0.26 2.49", "Zr 0.38 -2.71 -0.32", "Zr 0.44 2.74 -0.17"]}, "Bader_charges_and_volumes_in_r²SCAN": "Pd +0.76 e and 11.6 Å³; the perfect host's Hf +2.73 e and 9.8 Å³; the perfect host's O -1.36 e and 12.0 Å³; the perfect host's Zr +2.70 e and 9.9 Å³", "elastic_dipole_eV": {"r²SCAN": [33.8, 20.6, 18.0, 1.4, 3.3, 2.7], "HSE06": [35.3, 20.7, 18.8, 1.2, 2.8, 3.1], "PBEsol": [30.4, 18.7, 16.5, 1.5, 3.1, 2.4]}, "relaxation_volume_Å3": {"r²SCAN": 18.2, "HSE06": 19.0, "PBEsol": 16.2}, "relaxation_volume_with_the_Fermi_level_at_the_conduction_band_Å3": {"r²SCAN": 22.4, "HSE06": 22.5, "PBEsol": 20.7}}, "saddle": {"charge": 2, "net_spin_μB": 0, "structure_in_r²SCAN": {"point_group_within_0.1_Å": "1", "in_words": "One Pd lies between the sites, with 3 O at 1.92 to 2.03 Å, 1 O at 2.24 Å, 1 Zr at 2.45 Å and 1 Hf at 2.55 Å. One O has 1 Pd at 1.92 Å, 1 Zr at 2.10 Å and 2 Hf at 2.22 to 2.23 Å, and lies 0.93 Å from a site of O, which in the perfect crystal has 4 neighbours at a mean 2.19 Å. The host's other largest moves are Zr by 0.64 Å, O by 0.48 Å, Zr by 0.37 Å and O by 0.35 Å.", "nearest_atoms_Å": ["O 0.28 0.83 -0.39", "Pd -0.28 -0.83 0.39", "O -1.20 -2.57 0.67", "O 1.46 -1.88 0.24", "Zr 0.77 1.87 1.37", "Hf -1.55 1.64 -1.36", "Hf 1.24 -0.73 -1.66", "O -0.74 0.27 2.29", "O 2.59 0.29 -0.32", "Zr -2.46 -0.96 1.50", "O -2.64 -1.82 3.30"]}, "Bader_charges_and_volumes_in_r²SCAN": "Pd +0.71 e and 13.6 Å³; O -1.15 e and 9.7 Å³", "elastic_dipole_eV": {"r²SCAN": [39.7, 26.6, 26.9, -3.5, -14.5, 0.4], "HSE06": [41.4, 26.7, 28.5, -3.4, -15.3, 0.6], "PBEsol": [36.6, 24.7, 26.1, -3.7, -14.4, 0.5]}, "relaxation_volume_Å3": {"r²SCAN": 23.6, "HSE06": 24.7, "PBEsol": 21.8}, "relaxation_volume_with_the_Fermi_level_at_the_conduction_band_Å3": {"r²SCAN": 27.8, "HSE06": 28.2, "PBEsol": 26.3}}, "hop": {"largest_moves_between_its_ends": "Pd by (-0.8, 0.1, -1.4) Å, O by (0.7, -0.5, 0.0) Å and O by (0.5, 0.6, -0.3) Å", "barrier_eV": {"r²SCAN": 2.02, "HSE06": 2.1, "PBEsol": 1.99}, "migration_dipole_eV": {"r²SCAN": [6.0, 6.0, 9.0, -3.5, -17.8, 0.4], "HSE06": [6.2, 6.0, 9.7, -3.4, -18.1, 0.6], "PBEsol": [6.3, 6.1, 9.6, -3.7, -17.4, 0.5]}, "migration_volume_Å3": {"r²SCAN": 5.4, "HSE06": 5.8, "PBEsol": 5.7}, "slopes_of_the_barrier": {"meV_per_%_of_biaxial_strain": {"(0 0 1)": {"r²SCAN": -66, "HSE06": -68, "PBEsol": -59}}, "meV_per_%_of_strain_under_uniaxial_stress": {"[1 0 0]": {"r²SCAN": -21, "HSE06": -27, "PBEsol": -20}}}, "classical_rates_with_an_assumed_prefactor_of_1e13_per_s": {"at_400_°C": {"log10_of_hops_per_s": {"r²SCAN": -2.1, "HSE06": -2.8, "PBEsol": -1.9}, "factor_at_1_GPa_of_pressure": {"r²SCAN": 0.56, "HSE06": 0.54, "PBEsol": 0.54}, "range_of_the_methods_in_decades": 0.9}}}, "agreement_of_the_methods": "Each of the defect's volumes and slopes has 3 methods. Of the 7 that aren't close to zero, they agree on every sign, and their range is a median 12% of the largest size.", "series_in_r²SCAN": {"hydrostatic_pressure": {"volume_change_%": [-1.5, 0.0, 1.5], "pressure_GPa": [3.35, 0.0, -3.07], "lowest_form": {"mean_distance_from_Pd_to_its_4_nearest_O_Å": [1.979, 1.985, 1.991]}, "saddle": {"mean_distance_from_Pd_to_its_3_nearest_O_Å": [1.978, 1.98, 1.982]}, "barrier_eV": [2.135, 2.021, 1.92]}, "biaxial_strain_on_(0 0 1)": {"strain_%": [-2.0, -1.0, 0.0, 1.0, 2.0], "stress_GPa": [-10.07, -4.84, 0.0, 4.34, 8.03], "volume_change_per_unit_strain": 1.4, "lowest_form": {"mean_distance_from_Pd_to_its_4_nearest_O_Å": [1.979, 1.981, 1.985, 1.991, 1.997]}, "saddle": {"mean_distance_from_Pd_to_its_3_nearest_O_Å": [1.969, 1.974, 1.98, 1.985, 1.991]}, "barrier_eV": [2.197, 2.102, 2.021, 1.972, 1.942]}, "uniaxial_stress_along_[1 0 0]": {"strain_%": [-1.0, 0.0, 1.0], "stress_GPa": [-3.23, 0.0, 3.01], "volume_change_per_unit_strain": 0.53, "lowest_form": {"mean_distance_from_Pd_to_its_4_nearest_O_Å": [1.985, 1.985, 1.986]}, "saddle": {"mean_distance_from_Pd_to_its_3_nearest_O_Å": [1.977, 1.98, 1.982]}, "barrier_eV": [2.049, 2.021, 2.007]}}, "run_times": ["r²SCAN relaxation and search for lower states of the perfect supercell, in the DFT code (144 atoms): 185 s on 8 vCPUs (AMD EPYC).", "r²SCAN relaxation and search for lower states, in the DFT code (145 atoms): 535 s on 8 vCPUs (Intel Xeon).", "r²SCAN relaxations and searches for lower states under strain of the perfect supercell, in the DFT code, 3 runs (144 atoms): 378 to 863 s each on 8 vCPUs (AMD EPYC).", "r²SCAN relaxations and searches for lower states under strain, in the DFT code (145 atoms): 1,854 s on 8 vCPUs (AMD EPYC).", "r²SCAN saddle search and search for lower states, in the DFT code (145 atoms): 1,747 s on 8 vCPUs (Intel Xeon).", "r²SCAN saddle searches and searches for lower states under strain, in the DFT code (145 atoms): 4,556 s on 8 vCPUs (AMD EPYC).", "HSE06 relaxation and search for lower states of the perfect supercell, in the DFT code (144 atoms): 38 s on one H100.", "HSE06 relaxation and search for lower states, in the DFT code (145 atoms): 3,051 s on 16 vCPUs (AMD EPYC 9755).", "HSE06 saddle search and search for lower states, in the DFT code (145 atoms): 4,323 s on 16 vCPUs (Intel Xeon).", "PBEsol relaxation and search for lower states of the perfect supercell, in the DFT code (144 atoms): 92 s on 8 vCPUs (AMD EPYC).", "PBEsol relaxation and search for lower states, in the DFT code (145 atoms): 183 s on 8 vCPUs (AMD EPYC).", "PBEsol saddle search and search for lower states, in the DFT code (145 atoms): 282 s on 8 vCPUs (AMD EPYC)."]}